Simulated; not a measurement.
{"step": "SiHCl3* → SiHCl2* + Cl*", "covered_by": "CO*, 10 in the cell, or 8.6 a nm²", "face": "NiSi(111)", "about": "Part of a network of reactions for the thermal atomic layer deposition of NiSi on itself. The slab was cut from the crystal at rev-vdW-DF2's lattice (a = 5.156, b = 3.364, c = 5.600 Å), and is 8.2 Å thick, with its lowest 57% of atoms held and Ni and Si outermost. In rev-vdW-DF2 it had the lowest surface energy, by only 1 to 3%, of 39 endings of 9 low-index faces that aren't polar, each in its smallest cell, at chemical potentials midway between those of the film's equilibria with its two neighbouring solids. In rev-vdW-DF2's tests of this slab with Cl, CO and an adatom, a finer k-mesh than the energies' moved an energy of adsorption by up to 0.01 eV (0.8%), a wider cell (where the site was the same) by 0.009 eV (0.7%), and more held layers by 0.03 eV (2.3%), where the percentages are of those energies' mean size.", "method": "Plane-wave PAW DFT in our DFT code. rev-vdW-DF2 made the structures and vibrations, from starts that learned potentials proposed, and r²SCAN+rVV10, optB88-vdW and RPBE are single points on those structures. optB88-vdW is close kin to rev-vdW-DF2, so their agreement shows little. RPBE has no dispersion, so it binds large fragments too weakly, to the slab and to each other. A star marks what is adsorbed. Energies are electronic, with no zero-point energy unless they say so. PET-MAD ran with D3 dispersion. The slab is Ni42Si48, with its lowest 51 atoms held, in a cell of 1.16 nm² by 27.5 Å, with a dipole correction. Its k-mesh is 2×2 shifted for structures and 3×3 shifted for energies, which are extrapolated from a Gaussian smearing of 0.2 eV. Each energy had a search for lower electronic states. rev-vdW-DF2's also tested for a magnet, and the other methods have spin only where it found one. In a bond or a structure the slab's atoms are marked (s) and the layer's (l), and z is from the slab's highest atom under the layer alone. Atoms count as bonded within 1.22 times the sum of their covalent radii plus 0.1 Å, and hollows of different stacking aren't told apart. Wavenumbers are with the slab held still, so by the reduced mass the stretch of a bond to one of its atoms is too low, by up to about half where that atom is much the lighter. The layer is held still too, so the stretch of a heavy atom's bond to one of its light atoms can be several times too low. The layer's copies are spectators, and whatever the equation names is added to them. Every structure has that same count, which stay whole on the slab but are arranged anew, and its energy is taken against the layer alone, as its own search arranged it, which needn't be the lowest way. What is added can squeeze the spectators into the rest of a small cell, which can cost more than on a wide face at this coverage. Only a metal atom that is added, bare or in a complex, may bond to spectators, and not if one of its ligands is their like. Any other bond to one counts as another species, and so as another step. Whether such a layer would form, or last at a process's temperature, isn't tested here. Each reactant and product is at its lowest found, in a cell of its own with the whole layer. But SiHCl3* was sought by landing the free molecule, so a lower form may lie behind a barrier. A path may pass through such a form, and the values still count from the given one.", "the_layer_alone_in_rev-vdW-DF2": {"copies_by_their_bonds": {"C to 1 Ni": 6, "C to 2 Si": 2, "C to 1 Ni and 3 Si; O to 1 Si": 2}, "it_rebuilds_the_face": "It moves atoms of the slab by up to about 0.8 Å."}, "search": "The learned potential PET-MAD began 36 scans and 80 guesses with the bonds half made, tried tops in 64 further arrangements of the spectators, and refined the lowest. A further search put DFT's top on the clean face among the spectators. DFT tried only the lowest few paths, and a lower one may exist. Moves between sites, of the spectators too, are taken to be faster than the step.", "known_errors": ["Against 15 barriers of small molecules on Ru, Rh, Ir and NiAl, derived from measurements (three are those of functionals that match molecular beams, one of them RPBE), the mean absolute error was 0.41 eV (46% of the mean size) in rev-vdW-DF2, 0.50 (55%) in r²SCAN+rVV10, 0.35 (39%) in optB88-vdW and 0.16 (18%) in RPBE. On average rev-vdW-DF2 put the 7 from the gas 0.56 eV (77%) too low, the 5 splittings on the surface 0.29 eV (31%) too low and the 3 recombinations 0.28 eV (22%) too high. In rev-vdW-DF2, 29 differences between them of over 0.2 eV (0.87 on average) were 58% off, and 86% had the right sign. So rev-vdW-DF2 missed our pass mark (0.2 eV and 25%, with differences under 50% off and 85% right in sign). RPBE met it. Trends between faces are barely tested. No measured case had a halogen, a precursor or a large ligand, or was on Mo or a silicide.", "That check is of clean faces. Among spectators only two values were checked, water's binding among O on Ru and CO's barrier to burning among O on Rh (with 0.44 of a layer, against the measured 0.5), and the mean absolute error was 0.18 eV (20% of the mean size) in rev-vdW-DF2, 0.33 (37%) in r²SCAN+rVV10, 0.18 (21%) in optB88-vdW and 0.27 (30%) in RPBE. These are too few for a pass.", "A lower arrangement may exist. A fragment that is no step's reactant has seldom had such a start.", "Of 161 random states and tops on covered faces, a search twice as long from another seed found one lower by over 0.1 eV for 29 (18%), by 1.12 eV at most, and only a higher one for 25. It found one for 1 of the 2 that had none.", "In 14 random cases with no spin in the narrower cells, VASP's r²SCAN+rVV10 gave the saddles' heights over their two ends within 0.008 eV of this program's on average (1.0% of their mean size), and 0.04 eV at worst."], "outcome": "The top is a saddle that was converged on DFT's forces, with a negative curvature along its mode. DFT relaxations from its two sides gave the structures before and after it. Those could stop at 0.05 eV/Å, so either may be a shelf and no true minimum.", "top_above_the_reactants_eV": {"covered": {"rev-vdW-DF2": 2.41, "r²SCAN+rVV10": 2.68, "optB88-vdW": 2.47, "RPBE": 3.31, "range": "0.90 eV, 33% of their mean size (0.27 eV without RPBE)"}}, "top_above_the_free_molecule_eV": {"covered": {"rev-vdW-DF2": 2.03, "r²SCAN+rVV10": 2.26, "optB88-vdW": 1.93, "RPBE": 3.67, "range": "1.74 eV, 70% of their mean size (0.33 eV without RPBE)", "signs": "agree"}}, "top_above_the_products_eV": {"covered": {"rev-vdW-DF2": 2.5, "r²SCAN+rVV10": 2.68, "optB88-vdW": 2.53, "RPBE": 2.51, "range": "0.18 eV, 7% of their mean size (0.18 eV without RPBE)"}}, "reaction_energy_eV": {"covered": {"rev-vdW-DF2": -0.09, "r²SCAN+rVV10": 0.0, "optB88-vdW": -0.05, "RPBE": 0.81, "range": "0.90 eV, 379% of their mean size (0.09 eV without RPBE)", "signs": "differ, but only by RPBE's"}, "clean": {"rev-vdW-DF2": -1.39, "r²SCAN+rVV10": -1.56, "optB88-vdW": -1.38, "RPBE": -1.21}}, "rates": {"about": "By transition-state theory, at kT/h over the highest in free energy of the top and the two sides, with no tunnelling, diffusion or count of equivalent paths. Where two fragments meet, a constant is per site, and is to be multiplied by both coverages. The adsorbate's atoms vibrate harmonically on a rigid slab, with imaginary modes and those under 50 cm⁻¹ raised to that, which understates the entropy of what is loosely bound. They leave out the layer's own vibrations and the entropy of its arrangements.", "°C": [200, 300, 400], "forward": {"rev-vdW-DF2_zero_point_change_to_the_top_eV": -0.11, "rev-vdW-DF2_prefactor_over_the_top_at_300_°C_per_s": "2.2e+12", "log10_rate_constant_per_s": {"rev-vdW-DF2": [-12.1, -7.8, -4.8], "r²SCAN+rVV10": [-15.1, -10.3, -6.9], "optB88-vdW": [-12.9, -8.4, -5.3], "RPBE": [-21.8, -15.8, -11.6], "range": [9.7, 8.0, 6.8], "range_without_RPBE": [3.0, 2.5, 2.1]}}, "backward": {"rev-vdW-DF2_zero_point_change_to_the_top_eV": -0.11, "rev-vdW-DF2_prefactor_over_the_top_at_300_°C_per_s": "3.0e+13", "log10_rate_constant_per_s": {"rev-vdW-DF2": [-12.0, -7.5, -4.3], "r²SCAN+rVV10": [-13.9, -9.1, -5.7], "optB88-vdW": [-12.3, -7.8, -4.5], "RPBE": [-12.1, -7.6, -4.4], "range": [1.9, 1.6, 1.4], "range_without_RPBE": [1.9, 1.6, 1.4]}}, "from_the_gas": {"about": "Of an ideal gas that is trapped at every collision, and then either leaves or takes this step, on 15 sites a nm². It assumes a free way to where the path begins, which may be a ready hole in the layer, so the real chance may be orders of magnitude lower.", "collisions_per_site_and_s_at_10_Pa": [6900.0, 6300.0, 5800.0], "log10_chance_per_collision_if_the_way_in_is_free": {"rev-vdW-DF2": [-24.9, -21.1, -18.4], "r²SCAN+rVV10": [-27.4, -23.2, -20.1], "optB88-vdW": [-23.9, -20.2, -17.6], "RPBE": [-42.4, -35.5, -30.7], "range": [18.5, 15.3, 13.1], "range_without_RPBE": [3.5, 3.0, 2.5]}}}, "in_rev-vdW-DF2": {"apart": {"SiHCl3*": "it lies clear of the slab", "Cl*": "Cl to 1 Si", "SiHCl2*": "Si to 1 Si"}, "along_the_path": {"before": {"eV_against_the_top_on_the_structures_mesh": -1.65, "parting_Cl1–Si2_Å": 2.06, "bonded": "it lies clear of the slab"}, "top": {"eV_against_the_top_on_the_structures_mesh": 0.0, "parting_Cl1–Si2_Å": 2.83, "bonded": "Cl to 1 Si; H to 1 Si"}, "after": {"eV_against_the_top_on_the_structures_mesh": -0.14, "parting_Cl1–Si2_Å": 3.35, "bonded": "Cl to 1 Ni and 1 Si; H to 1 Si"}}, "at_the_top": {"bonds_to_the_slab_Å": {"Cl1–Si(s)": [2.3], "H3–Si(s)": [1.89]}, "own_bonds_Å": {"Si2–H3": 1.64, "Si2–Cl4": 2.07, "Si2–Cl5": 2.06}, "bader_charge_e": -0.52, "bader_charges_e": {"Cl1": -0.63, "Si2": 1.94, "H3": -0.46, "Cl4": -0.68, "Cl5": -0.68}, "work_function_eV": {"the_layer_alone": 5.61, "with_it": 5.57}, "wavenumbers_cm-1": "78i 55 58 63 83 108 110 148 177 188 442 525 690 741 1061", "to_the_nearest_spectators_Å": ["Cl5–O(l) 3.11", "Cl1–C(l) 3.13", "Cl1–O(l) 3.20"]}}, "notes": ["Past the top further bonds part, to give SiCl2* + Cl* + H*, so the path doesn't end at the equation's products.", "In RPBE the reactant lies above the free molecule at this structure, so barriers and rates from that state mean little there."], "notes_on_the_results": {"doubts": ["SiHCl3*, with the layer, moves an atom of the slab by about 0.9 Å, so it doesn't simply lie on the face as that was cut.", "Cl*, with the layer, moves an atom of the slab by about 0.79 Å, so it doesn't simply lie on the face as that was cut.", "The top, with the layer, moves an atom of the slab by about 0.83 Å, so it doesn't simply lie on the face as that was cut."]}, "run_times": ["a search for a fragment's layers with the learned potential PET-MAD (132 atoms): 4,384 s on 16 vCPUs (AMD EPYC).", "anneals by molecular dynamics, and relaxations with a learned potential, and not DFT (110 atoms): 133 s on one shared H100.", "relaxations with a learned potential, and not DFT (110 atoms): 2 s on one shared H100.", "rev-vdW-DF2 relaxation of a slab in our DFT code, 5 runs (110 atoms): 96 to 243 s each on 16 vCPUs (AMD EPYC).", "rev-vdW-DF2 single point on a slab in our DFT code, with a search for lower electronic states, 4 runs (110 to 115 atoms): 45 to 774 s each on 16 vCPUs (AMD EPYC, Intel Xeon).", "a search for a fragment's poses with the learned potential PET-MAD (95 atoms): 574 s on 16 vCPUs (AMD EPYC).", "a search for a step's saddles with the learned potential PET-MAD, 3 runs (95 to 115 atoms): 1,674 to 5,243 s each on 16 vCPUs (AMD EPYC, Intel Xeon).", "a search for a fragment's poses among spectators with the learned potential PET-MAD (115 atoms): 682 s on 16 vCPUs (AMD EPYC).", "rev-vdW-DF2 search for a saddle and its ends in our DFT code, with the learned potential PET-MAD choosing the steps, 2 runs (115 atoms): 690 to 2,703 s each on 16 vCPUs (Intel Xeon).", "r²SCAN+rVV10 single point on a slab in our DFT code, with a search for lower electronic states, 2 runs (110 to 115 atoms): 163 to 196 s each on 16 vCPUs (AMD EPYC).", "optB88-vdW single point on a slab in our DFT code, with a search for lower electronic states, 2 runs (110 to 115 atoms): 102 to 229 s each on 16 vCPUs (AMD EPYC, Intel Xeon).", "RPBE single point on a slab in our DFT code, with a search for lower electronic states, 2 runs (110 to 115 atoms): 90 to 96 s each on 16 vCPUs (Intel Xeon).", "rev-vdW-DF2 force constants of an adsorbate by finite differences in our DFT code (115 atoms): 1,839 s on 16 vCPUs (Intel Xeon)."]}